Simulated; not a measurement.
{"formula": "Li2La3AmSb2O12", "space_group": "P1", "property": "magnetic ordering temperature, exchange couplings and magnons", "method": {"name": "r²SCAN fit to collinear orders' energies, with a classical Monte Carlo", "program": "The DFT code and UppASD 6.0.2", "known_error": "Our tests had too few crystals with such spins to give its error."}, "notes": ["These values belong to the calculated collinear order, which may well not be the real one, and another order would have others.", "The couplings are from the energies of collinear orders, with the relaxed crystal held. 14 runs were made, in cells of up to 40 atoms. The k-meshes have 36 to 45 points.", "The Curie–Weiss temperature is much rougher than an ordering temperature, and can have the wrong sign where couplings compete.", "With the same couplings, quantum spins S would have mean-field and Curie–Weiss temperatures (S + 1)/S times as large as these classical ones.", "The remaining notes are on the crystal's structure and ground state.", "Nearly all the compounds of Am from which the hull is built are copies of like elements' compounds, so a missing competing phase is likelier than usual.", "A partly filled 5f shell has several states in r²SCAN, and a calculation can end in one that is up to 0.1 eV per atom above the lowest, with another gap and another ranking of the magnetic orders. In our tests against measurement, r²SCAN bound trivalent americium too weakly, by about 0.8 eV for each Am atom, and tetravalent by 0.4. So it can make americium divalent where it really isn't.", "The ground state's moments on americium are the spins alone, without the orbital moments that spin–orbit coupling brings. In trivalent americium, the usual kind, the orbital moment cancels the spin, so americium may really have no moment.", "r²SCAN puts the filled 5f levels of americium too high and the empty ones too low, so the real gap may be much wider than r²SCAN's, as it was by 1.5 to 2 eV in our tests of three dioxides.", "The ground state's two gaps alone don't show whether spin–orbit coupling has inverted the bands.", "With spin–orbit coupling a gap in r²SCAN is usually too narrow, unless the bands are inverted, so it needn't be nearer the real one than the gap without.", "r²SCAN can choose the wrong magnetic order, or give one to a crystal that really has none."], "caution": "Some of these results are doubtful; see the notes after them.", "values": {"curie_temperature_K": null}, "structure": {"cell": {"a": 5.598, "b": 5.74, "c": 7.943, "alpha": 89.97, "beta": 90.34, "gamma": 90.42}, "sites": [["Li", "1a", 0, 0, 0], ["Li", "1a", 0.496, 0.5021, 0.5064], ["La", "1a", 0.009, 0.5498, 0.2518], ["La", "1a", 0.4884, 0.0486, 0.2535], ["La", "1a", 0.9881, 0.454, 0.7542], ["Am", "1a", 0.5067, 0.9504, 0.7517], ["Sb", "1a", -0.0006, 0.001, 0.5053], ["Sb", "1a", 0.498, 0.5005, 1.0012], ["O", "1a", 0.098, 0.0294, 0.745], ["O", "1a", 0.1866, 0.2883, 0.4551], ["O", "1a", 0.2094, 0.3098, 0.0469], ["O", "1a", 0.2865, 0.8099, 0.4621], ["O", "1a", 0.3095, 0.7868, 0.0478], ["O", "1a", 0.4125, 0.5324, 0.7604], ["O", "1a", 0.5857, 0.4738, 0.2433], ["O", "1a", 0.6827, 0.2119, 0.952], ["O", "1a", 0.7102, 0.1877, 0.5526], ["O", "1a", 0.7855, 0.6941, 0.9593], ["O", "1a", 0.8073, 0.7167, 0.5532], ["O", "1a", 0.912, 0.9753, 0.2633]], "relaxed_in": "r²SCAN", "starting_structure": "a guess, made by putting other elements into another crystal's structure, with its cell estimated from like compounds, by learned potentials and a fit to DFT's volumes"}, "ground_state": {"method": "r²SCAN", "program": "dft", "energy_above_hull_meV_per_atom": 14, "magnetic_order": "ferromagnetic", "kind_of_order_is_decided_in_this_method": false}, "notes_on_the_results": {"notes": ["Because of the f moments of Am, none of the figures below is given as a value.", "They are fitted to E = −Σ J e·e over pairs of unit vectors, so a positive J favours parallel spins. There are 4 couplings, out to 8.0 Å, which take in those of longer bonds. The fit misses the energies by 0.01 meV per spin, where those energies span 2.1 meV per spin. The spins are Am 6.0 μB, by the orders' net moments. Spin–orbit coupling is left out, and the functional describes the f moments of Am badly, so what follows may be far from the truth.", "The chief couplings in meV, each with the first atom's number of such neighbours: Am–Am +0.62 (2 at 5.60 Å), +0.41 (2 at 5.74 Å), 0.00 (2 at 7.94 Å), +0.01 (2 at 7.99 Å).", "All of one atom's couplings add up to: Am +2.10 meV.", "In the model this order is stable against every small turn, so no spiral, canting or other order lies lower.", "In a classical Monte Carlo (UppASD) it orders at 4.0 K, against 8.1 K in mean field. In one direction its order has next to no stiffness, since its layers or chains are hardly coupled or since couplings cancel, and a lone layer or chain of such spins never quite orders. So the Monte Carlo's figure is only an estimate: the temperature at which the order spreads across the finite sample that was simulated, or across one of its layers. Whether and where the real crystal orders would depend on its anisotropy and on quantum fluctuations, which are left out. The Curie–Weiss temperature is +8.1 K for these classical spins.", "Magnons, by UppASD's linear spin-wave theory without anisotropy: their band is 1.4 meV wide, and the stiffness D of ħω = Dq² is 1.5 meV Å², the geometric mean of three principal values that run from 0.10 to 6.6. That is an exchange stiffness A of 0.01 pJ/m.", "The remaining notes are on the crystal's structure and ground state.", "The magnetic order is undecided, since the lowest states are too close to rank with confidence."]}, "run_times": {"this_property": ["r²SCAN single point, 14 runs (40 atoms, spin-polarised): from 87 s to 6.1 min (both of those: 36 k-points) on 16 vCPUs (Intel Xeon), summing to 49 min.", "UppASD, classical Heisenberg Monte Carlo temperature scan with the model's ground state and spin waves (1 spin and 4 couplings per cell, supercells of some thousands of spins): 47 s on 16 vCPUs (AMD EPYC).", "Together these used 13 vCPU-hours."]}}